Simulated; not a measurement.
{"formula": "Ti2FePdCu2Al2", "space_group": "P-4m2", "property": "orbital make-up of the electronic states", "method": {"name": "r²SCAN, with Löwdin's projections of the states", "program": "our DFT code", "known_error": "In our tests on 61 crystals, our DFT code and VASP agreed within 0.05 eV on a centre and 1 point on a share nine times in ten, but another choice of orbitals often changes a share by 10 to 60% of itself, and typically moves a centre by 0.1 eV, or by 0.3 for an early metal's d and 0.7 for a metal's p."}, "notes": ["Our DFT code projects the states on free atoms' orbitals, made orthogonal by Löwdin's method, and our own script averages over energy, so counts and shares are approximate.", "A shell's centre is the mean energy of the middle 80% of its filled states, over all its element's atoms, and its marks are the means around their 10% and 90% points. Its count includes its share of the bonds, so a formally empty shell has one too.", "Energies are from the Fermi level, and states are counted down to −12 eV, or −17 for Ti 3d and Al 3p. A shell may have gaps between its marks, so its centre is a mean and needn't be a level. Weight in a distant band can pull a mark far out, and the centre too.", "Densities of states are of both spins, and are converged to about 5%, except beside narrow peaks and in dips. Those at the Fermi level are averaged over about 0.1 eV, so beside a steep edge they take in its tail.", "The rest of the states lies in shells that aren't named, such as most elements' outer s, or in no orbital, as between the atoms. Most metals' empty p shells aren't projected on, so their neighbours' counts and shares take in part of that weight.", "The remaining notes are on the crystal's structure and ground state.", "r²SCAN puts the magnetic metals Cr, Fe and Co too low in energy beside many of their compounds, so one that has been made can seem unstable, most of all where that element is among its competing phases.", "r²SCAN can give a metal moments that are too large, or that the real one lacks, and can choose the wrong order."], "values": {"filled_shells": {"Ti 3d": {"electrons_per_atom": 2.9, "centre_eV": -2.0, "lower_mark_eV": -5.0, "upper_mark_eV": -0.2}, "Fe 3d": {"electrons_per_atom": 6.9, "centre_eV": -1.86, "lower_mark_eV": -3.6, "upper_mark_eV": -0.7}, "Pd 4d": {"electrons_per_atom": 9.3, "centre_eV": -4.07, "lower_mark_eV": -5.4, "upper_mark_eV": -2.3}, "Cu 3d": {"electrons_per_atom": 9.7, "centre_eV": -3.61, "lower_mark_eV": -4.5, "upper_mark_eV": -2.5}, "Al 3p": {"electrons_per_atom": 2.7, "centre_eV": -3.23, "lower_mark_eV": -6.1, "upper_mark_eV": -0.7}}, "states_at_the_fermi_level_per_eV_per_atom": 0.59, "mean_states_per_eV_per_atom_in_ranges_from_the_fermi_level": {"−1.5 to 0 eV": 0.77, "−0.3 to 0 eV": 0.64, "0 to 0.3 eV": 0.41, "0 to 1.5 eV": 0.61}, "shares_at_the_fermi_level_percent": {"Ti 3d": 55, "Al 3p": 14, "Cu 3d": 10, "Fe 3d": 9, "Pd 4d": 4, "the rest": 8}, "states_at_the_fermi_level_per_eV_per_atom_of_its_element": {"Ti 3d": 1.3, "Fe 3d": 0.4, "Pd 4d": 0.2, "Cu 3d": 0.23, "Al 3p": 0.34}}, "structure": {"cell": {"a": 4.243, "c": 6.093}, "sites": [["Ti", "2g", 0, 0.5, 0.2396], ["Fe", "1a", 0, 0, 0], ["Pd", "1c", 0.5, 0.5, 0.5], ["Cu", "1b", 0.5, 0.5, 0], ["Cu", "1d", 0, 0, 0.5], ["Al", "2g", 0, 0.5, 0.759]], "relaxed_in": "r²SCAN", "starting_structure": "a calculated one from the Open Quantum Materials Database"}, "ground_state": {"method": "r²SCAN", "program": "our DFT code", "energy_above_hull_meV_per_atom": 11, "magnetic_order": "antiferromagnetic"}, "notes_on_the_results": {"notes": ["Within 1.5 eV of the Fermi level the density of states, per eV and atom and averaged over about 0.1 eV, is highest (1.27) at +1.40 eV. Within 1.5 eV of the Fermi level it is lowest (0.26) at +0.40 eV."]}, "run_times": {"this_property": ["Our DFT code, r²SCAN single point with density of states (16 atoms, 6×6×6 k-mesh, 11×11×11 k-mesh for the density of states, spin-polarised): 2.2 min on 16 vCPUs (AMD EPYC)."]}}